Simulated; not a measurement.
{"formula": "K2Mg5Sn3", "space_group": "I4/mmm", "property": "Seebeck coefficient against doping and temperature", "of": {"carriers": "holes"}, "method": {"name": "Boltzmann equation at a constant relaxation time, on r²SCAN's bands with spin–orbit coupling", "program": "The DFT code and BoltzTraP2 26.3.1", "known_error": "In our tests on six undoped semimetals at 300 K, it had the wrong sign in four, and missed the measured coefficients by 9 to 177 μV/K. In later tests with the DFT code on ScAs and WSi₂, whose bands overlap by over 1 eV, it had the right signs, and missed their small coefficients by up to 7 μV/K. Our only test on a doped crystal whose bands overlap by over 0.1 eV in r²SCAN was Cu₃SbSe₄, which is really a semiconductor, and there it missed measured coefficients by up to 340 μV/K. Our checks add no k-points between the lines that a note describes, so a value can occasionally be off by several times what they show, above all where many bands cross near an edge, as in a supercell."}, "notes": ["Each mass is that of one parabolic band with as many holes and the same conductivity or Seebeck coefficient. Those are of the holes alone, and count the undoped crystal's own among them.", "While one sign of carrier conducts, the coefficient depends on how the relaxation time changes with energy, and not on its length. The second set of values has scattering in proportion to the density of states, which in doped crystals missed measurements by more, nearly always falling short, and sometimes had the wrong sign. Among undoped semimetals it had the measured sign in CoSi, NbP, NbAs, TaAs and ScAs, but on r²SCAN's bands not in Fe₂VAl.", "Doping only moves the Fermi level in the static crystal's bands, which is crude at 10²¹ per cm³. Phonon drag and polarons are left out, and whether the crystal can be so doped or so heated isn't calculated."], "caution": "Some of these results are doubtful; see the notes after them.", "values": {"net_doping_per_cm3": [1e+18, 1e+19, 1e+20, 1e+21], "seebeck_coefficient_microvolt_per_K": {"300 K": [0, 2, 12, 17], "600 K": [-29, -28, -20, 34], "900 K": [-46, -45, -38, 32]}, "seebeck_coefficient_with_scattering_by_density_of_states_microvolt_per_K": {"300 K": [-25, -24, -16, 51], "600 K": [-71, -70, -59, 38], "900 K": [-83, -82, -75, 9]}, "seebeck_coefficient_by_axis_microvolt_per_K": {"a": {"300 K": [-1, 0, 11, 18], "600 K": [-31, -30, -21, 35], "900 K": [-46, -46, -38, 32]}, "c": {"300 K": [67, 67, 66, -16], "600 K": [50, 50, 50, 22], "900 K": [-21, -20, -10, 38]}}, "conductivity_over_relaxation_time_1e18_per_ohm_m_s": {"300 K": [25, 25, 25, 36], "600 K": [34, 33, 33, 37], "900 K": [43, 43, 43, 43]}, "conductivity_over_relaxation_time_by_axis_1e18_per_ohm_m_s": {"a": {"300 K": [36, 36, 37, 52], "600 K": [49, 49, 49, 54], "900 K": [64, 64, 63, 64]}, "c": {"300 K": [1.8, 1.9, 2.1, 3.1], "600 K": [1.9, 2.0, 2.1, 2.7], "900 K": [2.3, 2.3, 2.3, 2.8]}}, "undoped_seebeck_coefficient_microvolt_per_K": {"300 K": 0, "600 K": -29, "900 K": -46}, "undoped_seebeck_coefficient_with_scattering_by_density_of_states_microvolt_per_K": {"300 K": -25, "600 K": -71, "900 K": -83}, "undoped_seebeck_coefficient_by_axis_microvolt_per_K": {"a": {"300 K": -1, "600 K": -31, "900 K": -46}, "c": {"300 K": 67, "600 K": 50, "900 K": -21}}, "undoped_conductivity_over_relaxation_time_1e18_per_ohm_m_s": {"300 K": 25, "600 K": 34, "900 K": 43}, "undoped_conductivity_over_relaxation_time_by_axis_1e18_per_ohm_m_s": {"a": {"300 K": 36, "600 K": 49, "900 K": 64}, "c": {"300 K": 1.8, "600 K": 1.9, "900 K": 2.3}}, "undoped_carriers_of_each_sign_per_cm3": {"300 K": 2e+20, "600 K": 3.4e+20, "900 K": 4.7e+20}, "fermi_level_below_the_valence_band_top_eV": {"300 K": [0.05, 0.05, 0.06, 0.15], "600 K": [0.04, 0.05, 0.06, 0.15], "900 K": [0.04, 0.04, 0.05, 0.15]}, "conductivity_mass_in_electron_masses": {"300 K": [0.51, 0.52, 0.53, 0.83], "600 K": [0.71, 0.71, 0.73, 0.93], "900 K": [0.84, 0.84, 0.85, 0.96]}, "seebeck_mass_in_electron_masses": {"300 K": [2.0, 2.0, 2.0, 0.98], "600 K": [1.7, 1.7, 1.6, 1.4], "900 K": [1.6, 1.6, 1.6, 1.5]}, "highest_power_factor_over_relaxation_time_1e10_W_per_m_K2_s": {"300 K": 2.8, "600 K": 4.4, "900 K": 4.4}, "doping_at_that_power_factor_per_cm3": {"300 K": 5e+20, "600 K": 1e+21, "900 K": 1e+21}, "seebeck_coefficient_at_that_power_factor_microvolt_per_K": {"300 K": 30, "600 K": 34, "900 K": 32}, "overlap_of_these_bands_eV": 0.15}, "structure": {"cell": {"a": 4.965, "c": 23.402}, "sites": [["K", "4e", 0, 0, 0.3012], ["Mg", "2a", 0, 0, 0], ["Mg", "8g", 0, 0.5, 0.0798], ["Sn", "2b", 0, 0, 0.5], ["Sn", "4e", 0, 0, 0.1411]], "relaxed_in": "r²SCAN", "starting_structure": "a calculated one from the Materials Project"}, "ground_state": {"method": "r²SCAN", "program": "dft", "energy_above_hull_meV_per_atom": 0, "magnetic_order": "none"}, "notes_on_the_results": {"notes": ["The undoped crystal's own electrons and holes change the coefficient by 10 μV/K or more up to 10²¹ per cm³ at 300 K, up to 10²¹ at 600 K and up to 10²¹ at 900 K, and the second set's often at heavier doping and lower temperature too. Those values, of which some even have their sign reversed, hang on the overlap, and on giving electrons and holes the same relaxation time. r²SCAN can close a real gap. HSE06 gives these bands no gap.", "The bands have an overlap of 0.15 eV, against an overlap of 0.14 eV without spin–orbit coupling. A narrow gap or an overlap can change much with the method, and these results with it.", "Within 0.3 eV of their top, the valence bands have maxima at a point near k = (0.13, 0.12, 0) (4 valleys), at a point near k = (0.18, 0, 0.99) (4 valleys, 0.06 eV lower) and at a point near k = (0.17, 0.03, 0) (4 valleys, 0.28 eV lower). Here k is in the reciprocal axes of the conventional cell. Valleys with a barrier of under 15 meV between them count as one. Where two bands cross, the interpolation can make the crossing look like a valley.", "The sums count the calculated bands' states within 1.2 eV of the band edges, with BoltzTraP2's limit on the Fermi function's argument (fd._FD_XMAX) set to 60. For the second set, our script finds the mean squared velocity at each energy in bins of 0.005 meV, on up to eight randomly shifted k-meshes.", "BoltzTraP2 interpolated the bands from 1,205 k-points that symmetry leaves distinct, and misses further points near the edges by about 1 meV. The crystal's lattice planes lie up to 11.7 Å apart, so each k-point near a band edge was put on a line of 16 across the zone, at right angles to those planes. As a check, the sums were repeated with lines of half as many, and with a Fourier series that is smoother from one line to the next, and on a coarser mesh of the interpolated bands, each time with other random shifts. That changes the given tables of Seebeck coefficients and conductivities by 3% or less, with a coefficient's size taken as at least 86 μV/K and at most 500.", "If the real crystal has a gap, even HSE06 may leave it too narrow or closed, since the structure was relaxed without one, which can move the bonds that set it.", "The undoped values hang on the overlap, and the coefficient above all on the assumption that electrons and holes have the same relaxation time.", "The values without an axis are for grains of all orientations side by side. It can conduct under 5% as well along c as it does at best, so the coefficient there is of little use, and a few carriers of the other sign can set it.", "The highest power factor is sought among the dopings of 10¹⁷ to 10²¹ per cm³ that give the coefficient the carriers' own sign, and leave the Fermi level within 0.5 eV of the overlap. At 600 and 900 K it is still rising at one of those limits. At 300, 600 and 900 K its coefficient is under 100 μV/K in size, so the carriers' own conduction of heat would leave a poor thermoelectric."]}, "run_times": {"this_property": ["r²SCAN+SOC single point with band energies, 4 runs (10 atoms, 243 k-points): from 15 s (bands at 21 k-points) to 60 s (bands at 248 k-points) on 16 vCPUs (AMD EPYC), summing to 2.5 min.", "r²SCAN+SOC single point with band energies, 3 runs (10 atoms, 243 k-points): from 48 s (bands at 208 k-points) to 2.0 min (bands at 207 k-points) on 16 vCPUs (Intel Xeon), summing to 3.9 min.", "BoltzTraP2, band interpolation and Boltzmann transport, 4 runs (10 atoms, 7 bands): from 19 s to 46 s (both of those: 1,205 irreducible k-points) on 4 vCPUs (AMD EPYC), summing to 1.9 min.", "BoltzTraP2, band interpolation and search for valleys (10 atoms, 7 bands, 588 irreducible k-points): 11 s on 4 vCPUs (AMD EPYC).", "Together these used 1.8 vCPU-hours."]}}